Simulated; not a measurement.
{"formula": "Ti4MoNi3", "space_group": "Pmmm", "property": "orbital make-up of the electronic states", "method": {"name": "r²SCAN, with Löwdin's projections of the states", "program": "our DFT code", "known_error": "In our tests on 61 crystals, our DFT code and VASP agreed within 0.05 eV on a centre and 1 point on a share nine times in ten, but another choice of orbitals often changes a share by 10 to 60% of itself, and typically moves a centre by 0.1 eV, or by 0.3 for an early metal's d and 0.7 for a metal's p."}, "notes": ["Our DFT code projects the states on free atoms' orbitals, made orthogonal by Löwdin's method, and our own script averages over energy, so counts and shares are approximate.", "A shell's centre is the mean energy of the middle 80% of its filled states, over all its element's atoms, and its marks are the means around their 10% and 90% points. Its count includes its share of the bonds, so a formally empty shell has one too.", "Energies are from the Fermi level, and states are counted down to −12 eV, or −17 for Ti 3d and Mo 4d. A shell may have gaps between its marks, so its centre is a mean and needn't be a level. Weight in a distant band can pull a mark far out, and the centre too.", "Densities of states are of both spins, and are converged to about 5%, except beside narrow peaks and in dips. Those at the Fermi level are averaged over about 0.1 eV, so beside a steep edge they take in its tail.", "The rest of the states lies in shells that aren't named, such as most elements' outer s, or in no orbital, as between the atoms. Most metals' empty p shells aren't projected on, so their neighbours' counts and shares take in part of that weight.", "The remaining notes are on the crystal's structure and ground state.", "r²SCAN can give a metal moments that are too large, or that the real one lacks, and can choose the wrong order."], "structure": {"cell": {"a": 3.141, "b": 4.228, "c": 8.388}, "sites": [["Ti", "1a", 0, 0, 0], ["Ti", "1c", 0, 0, 0.5], ["Ti", "2r", 0, 0.5, 0.2537], ["Mo", "1f", 0.5, 0.5, 0], ["Ni", "1h", 0.5, 0.5, 0.5], ["Ni", "2s", 0.5, 0, 0.2598]], "relaxed_in": "r²SCAN", "starting_structure": "a calculated one from the Alexandria database"}, "values": {"filled_shells": {"Ti 3d": {"electrons_per_atom": 2.9, "centre_eV": -2.09, "lower_mark_eV": -4.0, "upper_mark_eV": -0.3}, "Mo 4d": {"electrons_per_atom": 5.7, "centre_eV": -1.98, "lower_mark_eV": -3.8, "upper_mark_eV": -0.7}, "Ni 3d": {"electrons_per_atom": 8.8, "centre_eV": -2.56, "lower_mark_eV": -3.6, "upper_mark_eV": -1.3}}, "states_at_the_fermi_level_per_eV_per_atom": 0.94, "mean_states_per_eV_per_atom_in_ranges_from_the_fermi_level": {"−1.5 to 0 eV": 0.93, "−0.3 to 0 eV": 0.85, "0 to 0.3 eV": 0.94, "0 to 1.5 eV": 1.09}, "shares_at_the_fermi_level_percent": {"Ti 3d": 56, "Ni 3d": 26, "Mo 4d": 4, "the rest": 14}, "states_at_the_fermi_level_per_eV_per_atom_of_its_element": {"Ti 3d": 1.05, "Mo 4d": 0.3, "Ni 3d": 0.65}}, "ground_state": {"method": "r²SCAN", "program": "our DFT code", "energy_above_hull_meV_per_atom": 40, "magnetic_order": "antiferromagnetic"}, "notes_on_the_results": {"notes": ["Within 1.5 eV of the Fermi level the density of states, per eV and atom and averaged over about 0.1 eV, is highest (1.50) at +0.60 eV. Within 1.5 eV of the Fermi level it is lowest (0.77) at −0.55 eV."]}, "run_times": {"this_property": ["Our DFT code, r²SCAN single point with density of states (16 atoms, 8×8×8 k-mesh, 14×14×14 k-mesh for the density of states, spin-polarised): 3.0 min on 16 vCPUs (Intel Xeon)."]}}